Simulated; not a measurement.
{"formula": "Pd7Bi2SbAs2", "space_group": "I4/mmm", "property": "orbital make-up of the electronic states", "method": {"name": "r²SCAN, with Löwdin's projections of the states", "program": "our DFT code", "known_error": "In our tests on 61 crystals, our DFT code and VASP agreed within 0.05 eV on a centre and 1 point on a share nine times in ten, but another choice of orbitals often changes a share by 10 to 60% of itself, and typically moves a centre by 0.1 eV, or by 0.3 for an early metal's d and 0.7 for a metal's p."}, "notes": ["Our DFT code projects the states on free atoms' orbitals, made orthogonal by Löwdin's method, and our own script averages over energy, so counts and shares are approximate.", "A shell's centre is the mean energy of the middle 80% of its filled states, over all its element's atoms, and its marks are the means around their 10% and 90% points. Its count includes its share of the bonds, so a formally empty shell has one too.", "Energies are from the Fermi level, and states are counted down to −12 eV, or −17 for Bi 6s, Bi 6p, Sb 5s, Sb 5p, As 4s and As 4p. A shell may have gaps between its marks, so its centre is a mean and needn't be a level. Weight in a distant band can pull a mark far out, and the centre too.", "Densities of states are of both spins, and are converged to about 5%, except beside narrow peaks and in dips. Those at the Fermi level are averaged over about 0.1 eV, so beside a steep edge they take in its tail.", "The rest of the states lies in shells that aren't named, such as most elements' outer s, or in no orbital, as between the atoms. Most metals' empty p shells aren't projected on, so their neighbours' counts and shares take in part of that weight.", "These states are calculated without spin–orbit coupling, which would split Bi 6p and Sb 5p."], "caution": "The crystal's structure or ground state is in some doubt; see the notes after the results.", "structure": {"cell": {"a": 3.98, "c": 30.326}, "sites": [["Pd", "2a", 0, 0, 0], ["Pd", "4e", 0, 0, 0.196], ["Pd", "8g", 0, 0.5, 0.0685], ["Bi", "4e", 0, 0, 0.2881], ["Sb", "2b", 0, 0, 0.5], ["As", "4e", 0, 0, 0.1161]], "relaxed_in": "r²SCAN", "starting_structure": "a calculated one from the Alexandria database"}, "values": {"filled_shells": {"Pd 4d": {"electrons_per_atom": 9.3, "centre_eV": -3.44, "lower_mark_eV": -5.4, "upper_mark_eV": -1.9}, "Bi 6s": {"electrons_per_atom": 1.8, "centre_eV": -10.95, "lower_mark_eV": -12.2, "upper_mark_eV": -5.3}, "Bi 6p": {"electrons_per_atom": 3.0, "centre_eV": -3.04, "lower_mark_eV": -5.3, "upper_mark_eV": -0.7}, "Sb 5s": {"electrons_per_atom": 1.6, "centre_eV": -10.05, "lower_mark_eV": -11.6, "upper_mark_eV": -1.9}, "Sb 5p": {"electrons_per_atom": 3.2, "centre_eV": -4.77, "lower_mark_eV": -6.6, "upper_mark_eV": -1.0}, "As 4s": {"electrons_per_atom": 1.7, "centre_eV": -11.65, "lower_mark_eV": -12.4, "upper_mark_eV": -5.2}, "As 4p": {"electrons_per_atom": 3.4, "centre_eV": -3.88, "lower_mark_eV": -6.0, "upper_mark_eV": -0.9}}, "states_at_the_fermi_level_per_eV_per_atom": 0.45, "mean_states_per_eV_per_atom_in_ranges_from_the_fermi_level": {"−1.5 to 0 eV": 0.42, "−0.3 to 0 eV": 0.38, "0 to 0.3 eV": 0.56, "0 to 1.5 eV": 0.49}, "shares_at_the_fermi_level_percent": {"Pd 4d": 40, "As 4p": 20, "Bi 6p": 18, "Sb 5p": 10, "Sb 5s": 2, "Bi 6s": 1, "As 4s": 1, "the rest": 8}, "states_at_the_fermi_level_per_eV_per_atom_of_its_element": {"Pd 4d": 0.31, "Bi 6s": 0.033, "Bi 6p": 0.48, "Sb 5s": 0.081, "Sb 5p": 0.53, "As 4s": 0.033, "As 4p": 0.55}}, "ground_state": {"method": "r²SCAN", "program": "our DFT code", "energy_above_hull_meV_per_atom": 45, "magnetic_order": "none"}, "notes_on_the_results": {"notes": ["Within 1.5 eV of the Fermi level the density of states, per eV and atom and averaged over about 0.1 eV, is highest (0.79) at the lower end of that range. Within 1.5 eV of the Fermi level it is lowest (0.24) at −0.50 eV.", "The remaining notes are on the crystal's structure and ground state.", "The crystal's relaxation moved far from the starting structure.", "The crystal's relaxation began in space group C2/m with 12 atoms in the primitive cell, and ended within 0.03 Å of the higher symmetry of space group I4/mmm."]}, "run_times": {"this_property": ["Our DFT code, r²SCAN single point with density of states (12 atoms, 243 k-points, 1,445-point k-mesh for the density of states): 1.8 min on 16 vCPUs (Intel Xeon)."]}}